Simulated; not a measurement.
{"film": "amorphous In–Ga–Zn oxide (In:Ga:Zn = 1:2:1)", "defect": "an oxygen vacancy", "method": "Plane-wave PAW DFT in VASP 6.6.1, with the potentials In_d, Ga_d_GW, Zn, O and H, at 450 eV, in a periodic amorphous cell of about 72 metal atoms, made self-consistent at the one k-point (¼, ¼, ¼). Each run begins with a rough one in PBEsol, which in a charged cell gives a BRMIX warning, as it starts from neutral atoms. Every run is a single point at a structure that r²SCAN relaxed in our DFT code, in a cell that a learned potential had quenched. A defect's structure is a minimum from a search about one site. It needn't be the lowest there, nor its charge the stable one. The cell has one defect for about 100 O, and a uniform background cancels any charge. Its O are matched to the perfect film's by the least movement, which also names any vacant site, and a distance from the defect is from the nearest of that site and its H. r²SCAN and LAK are meta-GGAs, and HSE06 is a screened hybrid. A shift is a core electron's binding energy, as XPS sees it, less its element's mean in the perfect cell. An initial-state shift has no hole, and is that of the depth of r²SCAN's 1s level, for the metals too. A shift with the hole comes from the cost in total energy of taking an electron from one atom's O 1s, In 3d, Ga 2p or Zn 2p shell and out of the cell, while the valence electrons relax, without spin, and the atoms and the other core electrons are held. That cost less the 1s level's depth is set against its mean over eight O, or two atoms of that metal, drawn at random from the perfect cell, and the difference is added to the initial-state shift. A defect's cell is aligned with the perfect one on the levels of the half of the atoms that lie furthest from the defect. The atoms described are any hydroxyl's O, the nearest metal to any H on metal and, where electrons are trapped, the nearby metal or pair of metals whose spheres gain most s electrons in r²SCAN. Beside an H, those must also match the metals that hold the electrons in our DFT code. If that leaves no O or no metal, the most changed one is added, which is that within 4 Å whose 1s level the defect moves most, up or down. In, Ga and Zn count as bonded to O within 2.65, 2.35 and 2.5 Å, and to H within 2.45, 2.2 and 2.25, and H to O within 1.3.", "film's_making": "The film is modelled by 8 cubic, periodic and stoichiometric cells of 171 atoms, with no surface and no hydrogen of their own. A learned potential cooled each from a melt, at 10 K/ps from 1,900 to 700 K, at no pressure. r²SCAN relaxed the cells to zero pressure, though a cube keeps a shear stress of about 1 GPa, and aged them: it put a vacancy (neutral, and +2) or a proton at each O, or a hydride beside each metal atom, relaxed, undid that and relaxed again, and kept any form that was over 0.04 eV lower with no O–O or metal–metal bond. A wider search can still find lower ones. A sputtered or ALD film isn't made so, and its structure may differ.", "known_errors": "An initial-state shift can have the wrong sign beside a defect: in our first 450 or so defects, r²SCAN's hole added 0.4 to 1.0 eV at a hydroxyl, and took 0.3 to 1.0 eV from a metal with trapped electrons, 0.2 ± 0.1 from a hydride's metal and 0.1 ± 0.2 from an O beside a vacancy. Beside a charged defect that was alone, with no free carriers, the shifts would be roughly 0.2 eV higher for each positive charge and lower for each negative one, which can be 100% of them, and that isn't added. The few drawn atoms leave the zero of the shifts with a hole unsure by about 0.04 eV, or 8% of a shift of 0.5 eV. In five defects' cells, a cutoff of 600 eV or four k-points moved r²SCAN's shifts by at most 0.01 eV, or 2% of their mean size. Between gases, such shifts were within about 5% of those of PySCF with all electrons, though each metal had only two or three gases. No larger cell was tried, and no second code has repeated a film.", "lab_check": "Against hydroxyls' measured O 1s shifts in eight crystalline hydroxides and oxyhydroxides, r²SCAN's were 14% (0.16 eV) off on average, mostly too small, which passes our bar of 25%. LAK's and HSE06's were 12% off. In amorphous InGaZnO₄, ZnGa₂O₄ and ZnAl₂O₄, seven separations of O 1s from a metal's line, less the same in that metal's own oxide, were 92% (0.23 eV) off in r²SCAN, which misses that bar, though the sources themselves scatter by 0.1 to 0.3 eV. The shifts of metal–metal bonds in GaSe and InSe had the right sign and were 33% too small, but are too few for a test. No shift at a vacancy or a hydride was checked.", "series": "XPS shifts: oxygen vacancies in amorphous In–Ga–Zn oxide (In:Ga:Zn = 1:2:1)", "cell": {"name": "cell 3, site 150", "atoms_with_no_defect": "In18 Ga36 Zn18 O99", "side_Å": 12.83, "film's_density_g/cm³": 5.66}, "charge": "+2", "metals_about_the_vacant_site_in_the_perfect_film": "InGa2", "atoms_within_4_Å_of_the_defect_or_described_below,_by_their_numbers_in_this_cell,_xyz_in_Å": "the vacant site: 0.00 0.00 0.00; Ga 20: 0.65 1.57 -1.25; O 81: 1.74 1.25 0.44; In 3: 0.80 0.34 2.22; Ga 34: -2.01 -0.36 -1.41; O 119: -0.36 -1.38 2.04; O 107: -0.78 0.69 -2.32; O 136: 1.77 0.26 -2.04; O 110: -0.66 2.63 -0.41; O 132: -0.95 1.55 2.28; O 127: -1.89 -2.09 -0.95; O 130: -3.08 0.73 -0.37; Ga 19: 0.51 -2.84 1.39; O 146: 1.97 -2.52 0.34; Ga 43: -0.56 3.12 1.36; In 16: 3.43 0.23 -0.86; O 82: 0.29 -2.39 -2.77; O 150: 2.50 -0.92 2.75; In 5: 0.88 -0.44 -3.74; Zn 57: -3.62 0.25 1.49; Zn 68: -2.36 2.92 -1.35", "about_this_form": ["A wider search in r²SCAN has since found a lower form at this site and charge."], "atoms": [{"line": "O 1s of atom 107", "is": "the most changed O within 4 Å", "neighbours_(and_how_many_O_each_metal_has)": "Ga at 1.85 Å (4 O), Ga at 1.99 Å (5 O), In at 2.24 Å (6 O), In at 2.47 Å (6 O)", "from_the_defect_Å": 2.54, "in_the_perfect_film": "Ga at 1.93 Å (4 O), Ga at 2.09 Å (6 O), In at 2.14 Å (6 O), In at 2.33 Å (6 O)", "moved_from_there_Å": 0.1, "initial-state_shift_in_r²SCAN_eV": 0.67, "of_which_the_change_from_the_perfect_film_eV": 0.71, "shift_with_the_hole_eV": {"r²SCAN": 0.6, "LAK": 0.61, "HSE06": 0.63}}, {"line": "Ga 2p of atom 34", "is": "the most changed metal within 4 Å", "neighbours": "O at 1.80, 1.85, 1.85 and 1.93 Å; nearest metal In at 2.92 Å", "from_the_defect_Å": 2.48, "in_the_perfect_film": "O at 1.80, 1.84, 1.88 and 1.93 Å; nearest metal Ga at 2.81 Å", "moved_from_there_Å": 0.68, "initial-state_shift_in_r²SCAN_eV": 0.47, "of_which_the_change_from_the_perfect_film_eV": 0.74, "shift_with_the_hole_eV": {"r²SCAN": 0.47, "LAK": 0.46, "HSE06": 0.49}}], "other_atoms_within_4_Å": {"columns": "the atom (and its neighbours), its distance from the defect in Å, its initial-state shift in r²SCAN, and the change in that from the perfect film, in eV", "rows": ["Ga 20 (5 O, was 6 O) 2.11 0.24 0.73", "O 81 (In2Ga2) 2.18 0.67 0.54", "In 3 (5 O, was 6 O) 2.39 0.30 0.39", "O 119 (InGaZn) 2.49 -0.20 0.36", "O 136 (In2Ga) 2.72 -0.04 0.51", "O 110 (Ga2Zn) 2.74 0.15 0.32", "O 132 (InGa2) 2.92 0.11 0.14", "O 127 (InGa2) 2.98 0.36 0.29", "O 130 (InGaZn, was InGaZn2) 3.18 0.48 0.27", "Ga 19 (4 O) 3.20 -0.18 0.02", "O 146 (GaZn2) 3.22 -0.24 0.12", "Ga 43 (4 O) 3.45 -0.05 0.07", "In 16 (6 O) 3.54 0.27 0.28", "O 82 (In2Ga) 3.67 -0.24 0.07", "O 150 (In2Zn2) 3.83 0.19 0.17", "In 5 (6 O) 3.87 0.43 0.23", "Zn 57 (4 O) 3.92 0.47 0.02", "Zn 68 (4 O, was 5 O) 3.99 0.39 0.10"]}, "initial-state_shifts_in_r²SCAN_of_the_cell's_98_O": {"mean_change_from_the_perfect_film_of_the_11_within_4_Å_eV": 0.32, "greatest_eV": {"here": 0.92, "at_the_same_sites_in_the_perfect_film": 0.86}, "number_over_+0.8_eV": {"here": 2, "at_the_same_sites_in_the_perfect_film": 1}}, "rough_addition_to_the_shifts_beside_the_defect_if_it_were_alone,_with_no_background_or_free_carriers,_as_a_point_charge_in_the_film's_calculated_static_permittivity_eV": 0.43, "mean_seconds_for_one_hole_on_16_vCPUs,_with_the_last_two_starting_from_r²SCAN's_orbitals": {"the start in PBEsol": 338, "r²SCAN": 589, "LAK": 619, "HSE06": 3506}, "run_times": ["r²SCAN ground state, with core levels and field gradients, in VASP, 2 runs (170 to 171 atoms): 685 to 829 s each on 16 vCPUs (AMD EPYC, Intel Xeon).", "single points with a core hole in r²SCAN, then LAK, then HSE06, in VASP, 2 runs (170 atoms): 5,045 to 5,063 s each on 16 vCPUs (AMD EPYC, Intel Xeon).", "LAK ground state, with core levels and field gradients, in VASP (170 atoms): 496 s on 16 vCPUs (Intel Xeon).", "HSE06 ground state, with core levels and field gradients, in VASP (170 atoms): 3,432 s on 16 vCPUs (Intel Xeon)."]}